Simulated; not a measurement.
{"formula": "Li3YBr4Cl2", "space_group": "C2", "property": "relaxed structure and formation energy", "method": {"name": "r²SCAN+rVV10", "program": "dft"}, "notes": ["A learned potential took the relaxation's first steps, and DFT finished it. No distortion of lower symmetry was looked for, except any that an order of spins or orbitals brings, so the crystal may be unstable against one.", "The hull is built from a list of measured and predicted phases of these elements, in the same method. Most of those were relaxed by a learned potential and then loosely by DFT, which in a few left the potential's cell as it was.", "In our tests the cohesive energies of 22 transition metals missed by 0.4 eV per atom on average, and a compound carries its elements' errors in proportion.", "A label such as Li1 counts that element's sites, in the structure's order.", "Our list of phases has no other structure of this formula, so none was compared.", "The gap of a halide in r²SCAN+rVV10 is typically 25 to 35% too narrow, by our tests."], "values": {"formation_energy_eV_per_atom": -2.039, "energy_above_hull_meV_per_atom": 10, "cohesive_energy_eV_per_atom": 3.82, "band_gap_eV": 4.55, "gap_is_direct": false, "least_direct_gap_eV": 4.58, "density_g_per_cm3": 3.44, "volume_Å3_per_atom": 24.17, "magnetic_order": "none", "dimensions_of_bonding": 3, "is_polar": true, "nearest_neighbours_Å": {"Li–Cl": 2.54, "Y–Cl": 2.65, "Li–Br": 2.67}, "neighbours": {"Li1 and Li3": "2 Cl at 2.54 to 2.59 Å and 4 Br at 2.69 to 2.82 Å [LiCl₂Br₄ octahedron, angles 86 to 101°]", "Li2": "2 Cl at 2.60 Å and 4 Br (2 at 2.67 and 2 at 2.75 Å) [LiCl₂Br₄ octahedron]", "Y": "2 Cl at 2.65 Å and 4 Br (2 at 2.78 and 2 at 2.79 Å) [YCl₂Br₄ octahedron, angles 86 to 96°]", "Br1 and Br2": "3 Li at 2.67 to 2.82 Å and 1 Y at 2.78 to 2.79 Å", "Cl": "3 Li (1 at 2.54, 1 at 2.59 and 1 at 2.60 Å) and 1 Y at 2.65 Å"}, "shortest_distances_of_other_pairs_Å": {"Li–Y": 3.71, "Li–Li": 3.74}, "lowest_mixture_of_other_formulas": [{"formula": "YBr3", "space_group": "C2/m", "share_of_atoms": 0.4, "formation_energy_eV_per_atom": -2.13, "structure_is_from": "the Materials Project"}, {"formula": "LiCl", "space_group": "Fm-3m", "share_of_atoms": 0.4, "formation_energy_eV_per_atom": -2.126, "structure_is_from": "the Materials Project"}, {"formula": "LiBr", "space_group": "Fm-3m", "share_of_atoms": 0.2, "formation_energy_eV_per_atom": -1.736, "structure_is_from": "the Materials Project"}], "energy_above_that_mixture_meV_per_atom": 10}, "structure": {"cell": {"a": 6.725, "b": 11.516, "c": 6.68, "beta": 110.87}, "sites": [["Li", "2a", 0, 0, 0], ["Li", "2a", 0, 0.3406, 0], ["Li", "2b", 0, 0.4875, 0.5], ["Y", "2a", 0, 0.6776, 0], ["Br", "4c", 0.247, 0.5018, 0.258], ["Br", "4c", 0.2466, 0.1669, 0.2492], ["Cl", "4c", 0.252, 0.8452, 0.2222]], "relaxed_in": "r²SCAN+rVV10", "before_relaxation": {"source": "a calculated one, made by putting other elements into a structure from the Materials Project or the Crystallography Open Database and relaxing it with the learned potential PET-OMat", "space_group": "C2", "cell": {"a": 6.845, "b": 11.758, "c": 6.844, "beta": 109.86}, "sites": [["Li", "2a", 0, 0, 0], ["Li", "2a", 0, 0.3458, 0], ["Li", "2b", 0, 0.5009, 0.5], ["Y", "2a", 0, 0.6807, 0], ["Br", "4c", 0.2359, 0.5062, 0.2551], ["Br", "4c", 0.2446, 0.1657, 0.2421], ["Cl", "4c", 0.2465, 0.8468, 0.2089]]}}, "notes_on_the_results": {"notes": ["Through their 4 Br and 2 Cl, Li1 and Li2 each share edges with 5 Li and 3 Y, and corners with 2 Li (Li–Br–Li 176 to 179°). Through its 4 Br and 2 Cl, Li3 shares edges with 4 Li and 2 Y, and corners with 4 Li (Li–Br–Li 176 to 179°) and 2 Y. Through its 4 Br and 2 Cl, Y shares edges with 8 Li, and corners with 2 Li.", "The formation energy is relative to bcc Li, hcp Y (ferromagnetic in r²SCAN+rVV10, unlike the real metal; the moments lower that metal by about 40 meV per Y atom), solid Br₂ and Cl₂ molecules.", "No moments survive from a start with parallel spins.", "The band gap is indirect, from the zone-boundary point k = (0, 1, 0) to the zone-boundary point k = (0.5, 0.5, −0.5). The least direct gap lies at the zone-boundary point k = (0, 1, 0). Here k is in the reciprocal axes of the conventional cell."], "on_the_method": {"known_error": "On compounds with a large volume per atom in our tests, it missed measured formation enthalpies by 0.06 eV per atom and volumes by 1.7% on average. Its competing phases and elements may have used any of our builds. Put on one zero, their energies agreed within 0.13 meV per atom in nine of ten, but about one magnetic run in fifty ended in another state."}}, "run_times": {"relaxation_and_ground_state": ["The learned potential PET-MAD, first guess at the structure, which DFT may not use (10 atoms): 13 s on 4 vCPUs (AMD EPYC).", "r²SCAN+rVV10 single point (10 atoms, 32 k-points, spin-polarised): 14 s on 4 vCPUs (Intel Xeon).", "r²SCAN+rVV10 single point (10 atoms, 180 k-points): 8 s on 16 vCPUs (Intel Xeon).", "r²SCAN+rVV10 relaxation (10 atoms, 32 k-points, 5 steps): 31 s on 4 vCPUs (Intel Xeon).", "r²SCAN+rVV10 single point with band energies (10 atoms, 36 k-points, bands at 68 k-points): 12 s on 16 vCPUs (Intel Xeon).", "r²SCAN+rVV10 single point with band energies (10 atoms, 36 k-points, bands at 13 k-points): 11 s on 4 vCPUs (Intel Xeon).", "Together these used 9.9 vCPU-minutes."]}}